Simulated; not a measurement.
{"material": "amorphous Si₉₃Mg₇ oxynitride with 40% N", "nominal_atomic_percent": {"Mg": 2.68, "N": 24.66, "O": 37.0, "Si": 35.65}, "how_its_cells_were_made": "The learned potential PET-MAD-S 1.6 cooled 6 melts of about 100 atoms (starting temperature 3900 to 4200 K) at 87 to 92 K/ps, with its pressure corrected to DFT's, to 45% of their starting temperature, and then to 300 K in a few ps. VASP, in r²SCAN+rVV10 without spin, then relaxed each glass's atoms and volume at 0 K. Springs kept the hot anions from pairing. So fast a quench leaves more disorder than a real glass has, and the composition may really crystallise or unmix.", "cell": "Number 1 of 6. One cell's values scatter about the glass's.", "atoms_in_the_cell": {"Mg": 3, "N": 24, "O": 37, "Si": 35}, "structure": {"method": "A learned potential's quench, last relaxed in r²SCAN+rVV10 by our DFT code.", "cubic_cell_side_angstrom": 10.773, "positions_angstrom": {"Mg": [[9.84, 7.2, 8.03], [3.33, 7.3, 7.09], [2.9, 8.46, 4.52]], "N": [[9.06, 3.86, 4.64], [0.64, 6.42, 1.78], [10.1, 2.37, 6.24], [7.72, 4.2, 7.2], [0.92, 4.49, 4.88], [3.65, 3.53, 5.33], [3.52, 1.92, 3.06], [5.01, 8.27, 1.06], [7.13, 9.21, 8.27], [5.48, 0.23, 1.16], [1.93, 8.65, 8.14], [5.2, 3.45, 1.62], [1.02, 4.86, 10.07], [7.38, 4.25, 2.52], [0.4, 5.81, 7.3], [2.76, 4.57, 2.88], [0.14, 7.37, 4.59], [7.67, 1.68, 1.79], [9.32, 8.58, 6.55], [2.6, 6.29, 5.34], [4.74, 9.86, 9.71], [5.37, 0.39, 7.54], [2.76, 0.18, 1.04], [10.23, 10.55, 4.78]], "O": [[3.84, 1.43, 9.69], [6.9, 9.18, 2.77], [8.0, 6.89, 9.25], [5.2, 5.18, 6.77], [0.23, 7.4, 9.94], [5.48, 6.09, 2.52], [9.62, 8.54, 2.52], [8.17, 10.05, 0.71], [7.08, 5.6, 4.88], [4.16, 8.96, 6.05], [2.95, 5.13, 7.79], [1.91, 10.56, 3.63], [8.48, 0.37, 6.86], [1.59, 3.15, 8.55], [0.43, 2.07, 3.74], [1.41, 9.21, 5.79], [4.31, 2.81, 7.72], [6.9, 6.9, 7.03], [7.84, 7.51, 1.0], [9.04, 6.12, 3.12], [5.23, 7.35, 9.14], [0.27, 0.06, 7.4], [6.68, 9.72, 5.68], [0.8, 9.89, 10.36], [4.23, 9.82, 3.14], [4.47, 0.71, 5.2], [2.67, 3.19, 0.59], [3.41, 5.98, 0.88], [6.0, 2.45, 4.06], [2.73, 0.5, 7.38], [3.05, 7.32, 2.82], [6.63, 5.4, 0.16], [0.74, 1.77, 10.61], [2.82, 8.06, 10.46], [6.92, 0.77, 9.82], [0.14, 0.25, 1.91], [9.38, 5.56, 0.17]], "Si": [[6.12, 4.87, 1.63], [2.62, 4.7, 4.58], [4.0, 1.27, 8.06], [1.38, 4.82, 8.32], [3.54, 3.28, 1.96], [4.35, 6.97, 1.83], [10.64, 3.19, 4.75], [6.62, 2.7, 2.52], [7.94, 9.59, 6.74], [3.17, 0.29, 2.71], [7.96, 6.29, 0.0], [6.72, 7.59, 8.45], [5.48, 9.58, 2.07], [1.68, 10.03, 7.24], [6.78, 5.37, 6.45], [7.17, 0.62, 0.68], [1.52, 3.16, 10.22], [1.08, 0.36, 0.58], [1.46, 8.55, 9.71], [4.42, 8.33, 10.23], [6.15, 10.47, 8.87], [8.74, 3.4, 6.24], [5.17, 10.26, 6.08], [10.28, 7.1, 3.01], [4.17, 0.3, 0.03], [0.38, 0.45, 3.51], [0.9, 6.05, 5.64], [8.12, 4.98, 3.79], [4.0, 4.14, 6.92], [9.98, 0.67, 6.33], [8.19, 8.87, 1.79], [0.15, 6.04, 0.13], [4.45, 2.18, 4.5], [2.26, 5.98, 2.08], [10.54, 8.89, 5.4]]}}, "density": {"method": "The volume that VASP's r²SCAN+rVV10 gave after the learned potential's quench.", "known_error": "It was 4% from the measured density (root mean square) in 45 oxide glasses and dense films.", "g_per_cm3": 2.63}, "thermal_conductivity": {"method": "Calculated by the harmonic theory of Allen and Feldman, in r²SCAN+rVV10 without spin, by our plane-wave PAW DFT code. That relaxed the cell's atoms again at its volume, to 0.003 eV/Å, and found its force constants by perturbation theory, at 500 eV and Γ. They were interpolated to 4×4×4 wavevectors, with the long-ranged forces of the Born charges. A mode's diffusivity sums its couplings to the others by the heat flux, and we gave that sum's delta function a Gaussian's standard deviation of 1.6 meV, which is four spacings of the lower half of the modes. The modes have Bose–Einstein statistics, and the structure is frozen at every temperature. Anharmonicity, the long free paths of sound waves, any electrons' heat and a film's interfaces are left out.", "known_error": "It usually reads low, and it failed its check on films. For about 55 bulk oxide glasses at room temperature, it gave a median 0.8 of the measured value, and 0.65 to 1.1 for eight in ten. About a quarter of those were measured as diffusivities, which we multiplied by our own heat capacities. For 19 oxide and nitride films the median was 0.8 too, but that range was 0.5 to 1.6, and it predicted the changes between one laboratory's films no better than assuming none. In–Zn and In–Ga–Zn oxides read 0.45 to 0.75, and no oxide of Hf or Zr could be checked. Other temperatures are nearly unchecked, and the cold values can be much lower still, as Si₃N₄'s was at 100 K.", "at_300_k_w_per_m_k": 1.07, "along_x_y_and_z_at_300_k_w_per_m_k": [1.08, 1.09, 1.04], "by_temperature_w_per_m_k": {"100 K": 0.456, "150 K": 0.686, "200 K": 0.852, "250 K": 0.975, "300 K": 1.07, "400 K": 1.2, "500 K": 1.28, "600 K": 1.33}}, "dielectric_response": {"method": "Perturbation theory in r²SCAN+rVV10 by our DFT code, on a shifted 2×2×2 mesh, with the ions' part from the harmonic modes at Γ. One soft mode can dominate that part in a cell.", "known_error": "These weren't themselves checked against measurements. In 356 oxide cells both constants were a median 2% above those of a method in VASP, whose static constant erred by about 25% against measured oxides. That one was 1.6 to 1.8 times too high for five of nine films with much La or Zr, and only 0.4 to 0.6 of the four highest measured constants, those of Nb₂O₅, SrTa₂O₆, LaLuO₃ and a bismuth borate.", "electronic_dielectric_constant": 2.88, "static_dielectric_constant": 6.13, "mean_born_charges_e": {"Mg": 2.19, "N": -2.09, "O": -1.79, "Si": 3.14}}, "run_times": ["r²SCAN+rVV10 relaxation, perturbation theory with a field and Allen–Feldman sums in our DFT code (99 atoms): 374 s on 16 vCPUs (Intel Xeon)."]}